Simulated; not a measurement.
{"material": "amorphous Ge₁₁Sb₁₁Se₇₈", "family": "infrared chalcogenide glasses", "design": {"base": "Se", "second": "Ge", "second_percent": 11, "third": "Sb", "third_percent": 11, "fourth": null, "fourth_percent": 0}, "nominal_atomic_percent": {"Ge": 11.0, "Sb": 11.0, "Se": 78.0}, "method": "One cell of this glass, which learned potentials quenched from the melt and DFT then relaxed. One cell's values scatter about the glass's. The melts were cooled under a load, which was chosen to bring six trial glasses near their measured densities. So fast a quench leaves more disorder than a real glass has, and the composition may really crystallise or unmix. VASP then calculated the cells in r²SCAN+rVV10 at one k-point, without spin. A cell counts as relaxed if no force is over 0.15 eV/Å. A learned potential proposes how the ions follow a strain or a field, and directions in which it slides are pinned. That can leave one cell's modulus a fifth too high. The moduli are Voigt's averages, an upper bound. Neighbours are counted within 0.4 Å of the sum of their covalent radii but not across four-membered rings, and their means are over the atoms. The mean bond length averages each kind of bond's median. The formation energy is from the elements' crystals and molecules, whose runs had their own cutoff and k-meshes, with no correction. The electrons' responses are plain r²SCAN's. The spectrum is of independent electrons on a finer mesh, with the empty bands raised by HSE06's shift. Tauc's line is fitted where α is 100,000 to 400,000 per cm. The index is at 1550 nm, from that spectrum alone. The index leaves out the defects' absorption, below the Tauc gap or under 0.25 eV in r²SCAN. A nearly gapless cell's index can be a fifth from the others'.", "check_against_measurements": {"summary": "Against measurements on chalcogenide films and glasses, this method's mean error, and its root-mean-square error in a change, were: density 3% low and 4% (32 cases, and 1 with no value); Young's modulus 14% low and 20% (32 cases); index 7% high and 11% (18 cases); dielectric constant κ 4% high and 24% (8 cases, and 2 with no value); Tauc gap 22% low and 29% (27 cases). Over amorphous materials of all sorts, they were 1% high and 2% for 50 bond lengths, and 1% high and 13% for 53 coordination numbers. Between like materials the Tauc gap did no better than predicting no change. There were too few cases to judge dielectric constant κ. No formation energy or thermal conductivity was compared.", "properties": {"density": {"bar": "met", "least_change_taken_as_resolved": "10%"}, "Young's modulus": {"bar": "missed, with an error in a change of 20%, against a bar of 13% and 44% for predicting no change", "least_change_taken_as_resolved": "22%"}, "refractive index": {"bar": "missed, with an error in a change of 11%, against a bar of 3.5% and 22% for predicting no change", "least_change_taken_as_resolved": "13%"}, "mean bond length": {"bar": "missed, with an error in a change of 2.7% among films, against a bar of 2% and 22% for predicting no change", "least_change_taken_as_resolved": "4%"}, "mean coordination number": {"bar": "missed, with an error in a change of 13% (15% among films), against a bar of 10% and 69% for predicting no change", "least_change_taken_as_resolved": "17%"}}, "failed": {"Tauc gap, between like materials": "an error in a change of 29%, against a bar of 9% and 24% for predicting no change"}}, "atoms_in_the_cell": {"Ge": 11, "Sb": 12, "Se": 80}, "density_g_per_cm3": 4.508, "youngs_modulus_gpa": 16.911, "mean_coordination": 2.369, "mean_bond_length_angstrom": 2.452, "formation_energy_ev_per_atom": -0.077, "bulk_modulus_gpa": 13.335, "shear_modulus_gpa": 6.561, "failures": [], "structure_from_the_learned_potential": {"cubic_cell_side_angstrom": 14.518, "positions_angstrom": {"Ge": [[3.035, 9.385, 6.698], [2.513, 1.72, 10.467], [10.871, 9.611, 1.09], [6.384, 2.088, 13.645], [0.139, 13.721, 5.162], [9.808, 13.989, 6.774], [0.34, 12.505, 11.756], [7.021, 11.579, 8.2], [10.986, 8.18, 4.171], [3.33, 8.852, 14.355], [0.395, 10.362, 9.043]], "Sb": [[4.919, 7.452, 2.789], [7.24, 0.74, 5.177], [14.303, 7.362, 6.313], [13.366, 1.294, 11.692], [12.947, 8.313, 10.794], [14.388, 7.489, 14.174], [7.627, 7.677, 5.369], [4.663, 2.123, 2.258], [12.476, 12.131, 14.133], [3.344, 13.315, 3.463], [2.213, 2.128, 6.523], [8.819, 2.101, 2.123]], "Se": [[7.075, 12.93, 10.148], [8.719, 10.18, 1.928], [7.331, 6.549, 3.058], [4.684, 10.589, 5.444], [3.907, 14.351, 11.083], [9.895, 0.722, 13.685], [10.882, 3.712, 2.328], [8.405, 1.032, 7.726], [3.901, 5.417, 1.552], [4.572, 2.487, 5.425], [13.579, 3.436, 7.652], [2.021, 14.067, 6.645], [8.136, 7.961, 12.444], [12.959, 9.189, 5.038], [12.624, 13.33, 11.313], [6.16, 0.033, 2.607], [5.718, 12.552, 0.497], [7.447, 3.658, 0.516], [12.535, 11.022, 1.996], [12.586, 10.549, 9.432], [5.588, 0.044, 9.334], [0.588, 7.7, 2.118], [1.242, 14.297, 13.033], [10.427, 4.81, 12.41], [6.462, 5.759, 6.884], [3.456, 12.22, 1.047], [0.383, 1.164, 9.575], [7.975, 2.542, 10.664], [12.869, 12.472, 6.164], [3.525, 10.581, 12.683], [12.296, 4.224, 5.81], [1.661, 12.175, 9.86], [2.435, 4.738, 3.26], [13.771, 1.28, 4.47], [8.681, 4.531, 9.68], [12.018, 14.12, 7.626], [5.582, 8.526, 0.544], [9.038, 11.711, 6.97], [2.105, 9.504, 1.806], [9.52, 6.476, 13.707], [7.672, 0.099, 13.159], [1.02, 4.831, 10.912], [3.834, 4.725, 5.161], [12.413, 0.384, 2.65], [4.05, 9.267, 8.881], [11.282, 1.66, 10.045], [2.328, 7.532, 5.417], [7.737, 3.126, 4.273], [9.506, 14.172, 4.423], [7.196, 9.259, 8.654], [13.936, 5.373, 4.617], [13.17, 4.893, 12.026], [0.917, 12.217, 3.528], [8.135, 4.202, 7.357], [2.269, 7.085, 13.232], [9.981, 6.619, 5.647], [11.88, 3.792, 9.239], [3.825, 6.985, 9.491], [13.848, 4.948, 14.274], [5.722, 11.148, 13.013], [10.848, 9.935, 13.321], [14.297, 14.196, 0.4], [9.473, 10.098, 4.132], [9.616, 9.535, 8.825], [3.712, 2.608, 8.632], [2.333, 1.055, 2.75], [4.21, 1.504, 14.268], [6.042, 6.916, 12.281], [12.042, 6.887, 8.788], [5.012, 12.292, 7.078], [0.993, 10.616, 6.749], [5.968, 6.277, 9.95], [0.911, 8.249, 9.916], [11.237, 7.402, 1.946], [10.392, 13.593, 0.736], [2.299, 3.377, 12.193], [0.09, 10.613, 13.055], [5.895, 3.141, 11.582], [12.423, 2.268, 1.268], [10.039, 7.46, 9.96]]}}, "structure_relaxed_by_dft": {"cubic_cell_side_angstrom": 14.674, "positions_angstrom": {"Ge": [[3.0, 9.416, 6.747], [2.555, 1.651, 10.534], [10.951, 9.816, 1.132], [6.466, 2.06, 13.735], [14.511, 13.882, 5.355], [9.597, 14.029, 6.797], [0.338, 12.453, 11.875], [6.756, 11.676, 8.278], [11.277, 8.225, 4.046], [3.515, 9.023, 14.575], [0.384, 10.34, 9.171]], "Sb": [[5.108, 7.634, 2.855], [7.492, 0.986, 5.035], [14.49, 7.433, 6.305], [13.603, 1.174, 11.877], [12.975, 8.334, 10.836], [0.095, 7.455, 14.261], [7.987, 7.613, 5.551], [4.647, 2.005, 2.295], [12.545, 12.316, 14.186], [3.035, 13.509, 3.817], [2.199, 2.08, 6.556], [9.003, 2.258, 1.946]], "Se": [[7.071, 12.979, 10.234], [8.85, 10.32, 2.121], [7.492, 6.691, 3.17], [4.584, 10.758, 5.569], [3.87, 14.45, 11.281], [10.032, 0.781, 13.788], [11.034, 3.861, 2.206], [8.145, 1.054, 7.61], [4.167, 5.515, 1.677], [4.607, 2.35, 5.475], [13.771, 3.298, 7.683], [1.797, 14.183, 6.77], [7.688, 8.649, 12.041], [13.249, 9.236, 4.885], [12.858, 13.391, 11.311], [6.095, 14.503, 2.893], [5.654, 12.428, 1.265], [7.476, 3.718, 0.394], [12.655, 11.215, 1.91], [12.731, 10.564, 9.482], [5.537, 14.633, 9.511], [0.813, 7.611, 2.046], [1.307, 14.193, 13.206], [10.547, 6.058, 12.887], [7.136, 5.379, 6.839], [3.326, 12.318, 1.406], [0.402, 1.164, 9.715], [8.228, 2.667, 10.905], [12.816, 12.522, 6.415], [3.69, 10.961, 13.083], [12.51, 4.245, 5.886], [1.725, 12.109, 10.02], [2.646, 4.793, 3.311], [13.667, 1.301, 4.73], [8.939, 4.817, 10.194], [11.739, 14.07, 7.843], [5.767, 8.55, 0.529], [8.461, 11.919, 6.637], [2.147, 9.579, 1.828], [9.316, 7.715, 13.703], [7.804, 0.093, 13.351], [1.276, 4.874, 11.089], [3.889, 4.626, 5.295], [12.49, 0.519, 2.703], [3.901, 9.096, 8.972], [11.513, 1.759, 10.294], [2.36, 7.555, 5.449], [7.906, 3.331, 4.103], [9.696, 14.416, 4.455], [6.891, 9.322, 8.626], [14.141, 5.385, 4.671], [13.827, 4.686, 12.151], [0.648, 12.442, 3.659], [9.119, 4.601, 7.853], [2.544, 7.317, 13.291], [10.356, 6.55, 5.429], [12.213, 3.822, 9.411], [3.993, 6.716, 9.126], [14.44, 4.881, 14.43], [5.783, 11.782, 13.543], [10.656, 9.983, 13.462], [14.351, 14.168, 0.303], [9.825, 10.164, 4.247], [9.369, 9.58, 8.497], [3.741, 2.478, 8.662], [2.247, 1.095, 2.798], [4.363, 1.267, 14.471], [6.154, 6.91, 12.052], [11.962, 6.984, 8.851], [4.697, 12.421, 7.304], [0.942, 10.609, 6.857], [6.193, 6.2, 9.728], [0.857, 8.222, 10.053], [11.384, 7.551, 1.769], [10.577, 13.861, 0.754], [2.555, 3.302, 12.265], [14.618, 10.627, 13.226], [6.013, 3.077, 11.624], [12.685, 2.397, 1.336], [10.025, 7.844, 9.999]]}}, "run_times": ["melt and quench on a learned NEP in LAMMPS, and an anneal on PET-MAD-S 1.6, 6 runs (97 to 103 atoms): 911 to 1,270 s each on 4 vCPUs (AMD EPYC).", "r²SCAN+rVV10 relaxation in VASP, 6 runs (97 to 103 atoms): 672 to 1,867 s each on 16 vCPUs (AMD EPYC, Intel Xeon).", "a step, with no result, 4 runs: 66 to 154 s each on 16 vCPUs (AMD EPYC, Intel Xeon).", "r²SCAN+rVV10 elastic constants in VASP, 6 runs (97 to 103 atoms): 700 to 1,526 s each on 16 vCPUs (AMD EPYC).", "HSE06 levels in VASP, 4 runs (97 to 103 atoms): 158 to 1,672 s each on 16 vCPUs (AMD EPYC, Intel Xeon).", "r²SCAN optical spectrum in VASP, 4 runs (97 to 103 atoms): 547 to 1,015 s each on 16 vCPUs (AMD EPYC, Intel Xeon)."]}